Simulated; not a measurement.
{"property": "capture of carriers at a defect's level", "host": "rutile GeO₂", "formula": "GeO2", "space_group": "P4_2/mnm", "defect": "As on a site of Ge", "symbol": "As_Ge", "level": "(0/-1)", "series": ["Capture at the levels of As_Ge in rutile GeO₂", "Capture at the (0/-1) level of As_Ge in rutile GeO₂, alone and with a neighbouring defect", "Capture at the (0/-1) level of defects on a site of Ge in rutile GeO₂", "Capture at the (0/-1) level of As on a cation's site, in several hosts"], "method": "Every value is calculated by DFT, and not measured, in our plane-wave PAW DFT code. Each is under its method's name: the screened hybrid HSE06; DD-r²SCAN, which is r²SCAN with a share of 1/ε∞ = 0.249 of unscreened exact exchange; the middle-range hybrid HISS; or plain r²SCAN, whose gap is too narrow. The cell has 144 sites, on r²SCAN's lattice, with one mean-value k-point and smooth cutoffs centred on 510 eV (HSE06 and HISS) and 540 eV (DD-r²SCAN and r²SCAN). Each charge's start came from a search of many sites, shapes and spins in r²SCAN and HSE06, on an earlier build. HSE06 relaxed those starts. To find two states that a downhill path joins, one charge's structure is then given the other charge and relaxed. Each method relaxed both states at those spins, and followed each along the line through the minima, with closed shells kept unpolarised. Lower electronic states were searched for at both minima's structures, and not at the other points. The points take a looser SCF tolerance than the default, which moved a test's energy by under 0.2 meV. Where the carrier leaves its orbital on the defect, the difference of the two curves is extended as a straight line. Levels have Kumagai and Oba's correction (Phys. Rev. B 89, 195205), and count from that method's own band edges. The ions beyond the cell are added, as a second vibration that a point charge displaces, to the relaxation energies, Huang–Rhys factors, light, barriers and cross-sections. Cross-sections follow Alkauskas, Yan and Van de Walle (Phys. Rev. B 90, 075202), on each method's anharmonic curves. All take HSE06's electron–phonon coupling with the bands within 26 meV of the edge, uncorrected for the cell's charge, and a point charge's Sommerfeld factor at HSE06's harmonic mean mass. That analysis is by our own code. There is no spin–orbit coupling, dispersion term, vibrational entropy or narrowing of the gap by vibrations.", "lab_check": {"result": "This kind missed most of the marks that were set before it was compared with measurements. Only its levels passed. The figures are HSE06's, mostly for Si, Ge and GaN, and no gate oxide or silicon nitride was checked.", "levels": "Passed in HSE06 and DD-r²SCAN, and missed in the other two. 55 of 57 were found, and missed by 0.13 eV on average (10% of the gap), and by up to 0.67. DD-r²SCAN's missed by 0.13, HISS's by 0.18 and r²SCAN's by 0.28. Differences within a host missed by 0.14 eV, which is 90% of their mean size, though those over 0.2 eV had the right sign in 93% of pairs. The only three in oxides (Ga₂O₃ and ZnO) were all about 0.4 eV too shallow (34 to 71% of their depth). HSE06's gaps of GaN and AlN are 8% too narrow, and the other hybrids' 5 to 16% too wide. Oxides' gaps may be further off.", "relaxation_energies": "Missed. 20 were too large by 0.17 eV on average (53% of the measured mean), as an offset and not a factor, and the other hybrids' were larger still. In GaN about 0.07 eV of that comes from how the measured ones are defined. Changes within a host were good to 28%, and those over 0.1 eV had the right sign in 96% of pairs. Ten phonon energies were 37% too low, largely as they leave out the ions beyond the cell.", "light": "Missed. All 16 energies were too low, by 0.45 eV on average (17%; DD-r²SCAN's missed by 12% and HISS's by 11%) and by up to 1.3 in ZnO, though changes over 0.2 eV within a host all had the right sign. Ten widths in GaN were within 11% on average, but their order was unreliable.", "cross_sections": "Missed badly. 30 of 44 got a value. The 16 that release under three times their relaxation energy were off by a median factor of 10, and by up to 10⁵. The other 14 were off by a median factor of about 6,000, and by up to 10¹⁰ or more, nearly all too low, as were all 7 at attractive centres.", "barriers": "Missed. The cross-sections' own had a value for only 11, which missed by 0.02 eV on average, or as much as their size. Of the 16 classical barriers on the curves, 8 were under 0.1 eV, and the rest were 0.12 to 2.3 eV. So a high barrier or a small cross-section here doesn't show that the real capture is slow."}, "known_error": "A random sample, of 69 levels of 25 defects, was repeated in HSE06 in a cell about twice as large, at one k-point. In gaps over 2 eV the levels moved by 0.3% of the gap on average, the relaxation energies by 1.5% of their mean and the barriers by 5% of theirs. In narrower gaps those were 1.3%, 7% and 27%, the last mostly in a few cases. Cross-sections typically moved under twofold, but at worst by over 10⁵ (in Ge). By the later, fuller set of those repeats, about one in nine distances between the minima, and one in seven Huang–Rhys factors, moved by 10% or more. Searching 26 crossings in all coordinates changed their barriers by about 20% of their mean, and lowered 5 by over 0.1 eV. In a small cell, VASP's HSE06 repeated 172 sums of the two relaxation energies to 0.3% of their mean in the wider gaps, and to 0.5% in the narrower. In one more it ended in another electronic state, and was 55% higher. A barrier that rests on an extended curve is rough. Searching 61 defects again, with three times the random moves, found a lower state at 7 of their 183 stable charges (4%).", "definitions": "Q is the mass-weighted distance along the straight line from the higher charge's minimum (x = 0) to the lower's (x = 1). A charge's relaxation energy is its energy at the other's structure above its own minimum. Its phonon energy is from the cell's curvature along Q about that minimum, and its Huang–Rhys factor counts the phonons in its relaxation. A barrier on the curves is the least classical energy at which the two states meet, with the carrier at its band's edge. Tunnelling or a crossing off the line can make a real activation energy far lower, and a repulsive centre's field adds to it. Marcus's is (released − λ)²/4λ, for the mean relaxation energy λ, where the two are within twofold. A capture is inverted if it releases more than the final charge's relaxation energy. Light's energies are vertical ones, between the level and that band's edge. They're given where they lie in the gap and both charges keep the carrier on the defect, and don't show that it glows. A width is at half height, for a Gaussian. It takes one vibration along the line for all those in the cell, and so is narrower than they would give wherever soft and stiff ones both take part. A cross-section is for direct capture by many phonons alone, into one final structure, and is the coefficient over √(3kT/m), with the density-of-states mass. It leaves out capture through excited or hydrogen-like states, other vibrations, Auger capture and light, so a real one can be far larger. The carrier is taken to be in its band, though many oxides trap holes by themselves. A host's atom between the sites, with an empty site beside it, has sometimes just swung aside by about 1 Å, with its bonds whole. A small v is a vacancy.", "notes_with_values_in_HSE06_unless_they_name_another_method": ["Some of these results are doubtful; see the notes after them."], "band_gap_eV": {"HSE06": 3.77, "DD-r²SCAN": 5.0, "HISS": 5.04, "r²SCAN": 2.5}, "level_above_valence_band_eV": {"HSE06": 3.41, "DD-r²SCAN": 4.07, "HISS": 4.03, "r²SCAN": 2.56}, "distance_between_the_minima_u½Å": {"HSE06": 1.32, "DD-r²SCAN": 1.35, "HISS": 1.37, "r²SCAN": 1.33}, "longest_move_of_an_atom_Å": {"HSE06": 0.11, "DD-r²SCAN": 0.12, "HISS": 0.12, "r²SCAN": 0.11}, "part_of_each_relaxation_energy_from_ions_beyond_the_cell_eV": 0.32, "states": [{"charge": 0, "net_spin_μB": 1, "structure_in_HSE06": "One As lies on a 6-fold site of Ge, with 6 O at 1.93 to 1.96 Å.", "relaxation_energy_eV": {"HSE06": 1.16, "DD-r²SCAN": 1.24, "HISS": 1.32, "r²SCAN": 1.01}, "phonon_energy_meV": {"HSE06": 60, "DD-r²SCAN": 64, "HISS": 67, "r²SCAN": 43}, "Huang_Rhys_factor": {"HSE06": 18.0, "DD-r²SCAN": 18.0, "HISS": 18.0, "r²SCAN": 19.0}}, {"charge": -1, "net_spin_μB": 0, "structure_in_HSE06": "One As lies on a 6-fold site of Ge, with 6 O at 2.04 Å.", "relaxation_is_a_rough_one_from_an_extended_curve_in": "HSE06 and r²SCAN", "relaxation_energy_eV": {"HSE06": 1.01, "DD-r²SCAN": 1.13, "HISS": 1.3, "r²SCAN": 0.74}, "phonon_energy_meV": {"HSE06": 64, "DD-r²SCAN": 66, "HISS": 69, "r²SCAN": 56}, "Huang_Rhys_factor": {"HSE06": 14.0, "DD-r²SCAN": 16.0, "HISS": 18.0, "r²SCAN": 11.0}}], "electron_capture": {"reaction": "As_Ge(0) + e⁻ → As_Ge(-1)", "centre": "neutral", "energy_released_eV": {"HSE06": 0.36, "DD-r²SCAN": 0.93, "HISS": 1.01, "r²SCAN": -0.06}, "barrier_on_the_curves_eV": {"DD-r²SCAN": 0.01, "HISS": 0.02}, "Marcus's_barrier_eV": {"HSE06": 0.12, "DD-r²SCAN": 0.01, "HISS": 0.02, "r²SCAN": 0.25}, "absorbed_light_that_frees_the_carrier_eV": {"HSE06": 1.52, "DD-r²SCAN": 2.17, "HISS": 2.33, "r²SCAN": 0.95}, "doubts_on_the_cross_section": "A value over 1.6e-13 cm² passes what s-wave scattering allows at 300 K, so it only shows that the capture is very fast.", "direct_multiphonon_cross_section_at_300_K_cm²": {"HSE06": 5.2e-15, "DD-r²SCAN": 2.1e-13, "HISS": 1.5e-13, "r²SCAN": 1.9e-17}, "its_range_among_the_hybrids_in_decades": 1.6, "in_HSE06": {"coupling_eV_per_u½Å": 0.45, "coupling_taken_at": "As_Ge(-1)", "Sommerfeld_factor_at_300_K": 1.0, "coefficient_at_300_K_cm³_per_s": 1.2e-07, "cross_section_cm²": {"150 K": 4.1e-15, "450 K": 7.8e-15}, "its_activation_energy_near_300_K_eV": 0.02}}, "hole_capture": {"reaction": "As_Ge(-1) + h⁺ → As_Ge(0)", "centre": "attractive", "energy_released_eV": {"HSE06": 3.41, "DD-r²SCAN": 4.07, "HISS": 4.03, "r²SCAN": 2.56}, "Marcus's_barrier_eV": {"HSE06": 1.25, "DD-r²SCAN": 1.75, "HISS": 1.42, "r²SCAN": 0.81}, "emitted_light_eV": {"HSE06": 2.25, "DD-r²SCAN": 2.83, "HISS": 2.71, "r²SCAN": 1.55}, "its_width_at_0_K_eV": {"HSE06": 0.67, "DD-r²SCAN": 0.69, "HISS": 0.71, "r²SCAN": 0.64}, "doubts_on_the_cross_section": "The coupling along the line is very weak, as it is where symmetry forbids it, so other vibrations, or a band just past the edge, may carry the capture. An attractive centre often captures much faster through its hydrogen-like states.", "direct_multiphonon_cross_section_at_300_K_cm²": {"HSE06": "under 1e-24", "DD-r²SCAN": "under 1e-24", "HISS": "under 1e-24", "r²SCAN": "under 1e-24"}, "in_HSE06": {"coupling_eV_per_u½Å": 0.0, "coupling_taken_at": "As_Ge(-1)", "Sommerfeld_factor_at_300_K": 14.0}}, "agreement_between_methods": {"the_level_lies": {"in the gap's upper half": "HSE06, DD-r²SCAN and HISS", "outside the gap": "r²SCAN"}, "the_lower_barrier_on_the_curves_is": {"the electron's": "HSE06, DD-r²SCAN, HISS and r²SCAN"}, "the_electron's_capture_is": {"not inverted": "HSE06, DD-r²SCAN, HISS and r²SCAN"}, "the_hole's_capture_is": {"inverted": "HSE06, DD-r²SCAN, HISS and r²SCAN"}, "range_of_λ_among_the_hybrids_as_percent_of_its_mean": 19}, "atoms_in_HSE06": {"orbital_that_takes_the_carrier": "By Löwdin's projections at x = 0.5 and one k-point, which can make like atoms differ, it has 32% on As1 (mostly s), 8% on O4 (mostly p), 8% on O3 (mostly p), 8% on O2 (mostly p), 8% on O1 (mostly p) and 6% on O6 (mostly p), and 5% on the half of the atoms that is furthest from the defect.", "bonds_and_near_distances_that_change_most_Å_from_0_to_-1": ["O1–As1 1.932 → 2.041", "O2–As1 1.933 → 2.041", "O3–As1 1.933 → 2.041", "O4–As1 1.933 → 2.041", "O5–As1 1.955 → 2.042", "O6–As1 1.955 → 2.042"], "columns": "atom | place at x = 0, in Å from the defect's middle | move to x = 1, in Å | moments at x = 0 and 1, in μB | Bader charges likewise", "nearest_atoms": ["As1 | 0.00 0.00 0.00 | 0.00 0.00 0.00 | 0.27 0.00 | 2.42 1.98", "O1 | -0.87 -0.87 1.49 | -0.03 -0.03 0.10 | 0.09 0.00 | -1.27 -1.30", "O2 | -0.87 -0.87 -1.49 | -0.03 -0.03 -0.10 | 0.09 0.00 | -1.27 -1.30", "O3 | 0.87 0.87 1.49 | 0.03 0.03 0.10 | 0.09 0.00 | -1.27 -1.30", "O4 | 0.87 0.87 -1.49 | 0.03 0.03 -0.10 | 0.09 0.00 | -1.27 -1.30"]}, "curves_in_HSE06": {"columns": "x | Q in u½Å | the cell's energy in eV above its own minimum, of As_Ge(0) | of As_Ge(-1). Brackets mark a point that the curve leaves out, as one charge's electrons are changing their state there or before it, and a dash one that wasn't obtained.", "points": ["-3.21 | -4.25 | (7.678) | –", "-1.11 | -1.47 | (0.300) | (1.258)", "-0.41 | -0.55 | 0.101 | (0.946)", "0.00 | 0.00 | 0.000 | (0.636)", "0.25 | 0.33 | 0.050 | 0.407", "0.50 | 0.66 | 0.206 | 0.198", "0.75 | 0.99 | 0.470 | 0.052", "1.00 | 1.32 | 0.838 | 0.000", "1.41 | 1.87 | 1.667 | 0.152", "1.82 | 2.41 | 2.728 | 0.601", "2.25 | 2.98 | 4.097 | 1.394", "2.71 | 3.59 | 5.809 | 2.590"]}, "host_crystal": {"primitive_cell_Å": ["0.0000 0.0000 2.8701", "4.4116 0.0000 0.0000", "0.0000 4.4116 0.0000"], "supercell_matrix": [[3, 0, 2], [-3, 2, 0], [-3, 0, 2]], "nearest_image_Å": 12.3, "means_over_directions_in_r²SCAN": {"optical_permittivity": 4.02, "static_permittivity": 13.1, "mean_longitudinal_optical_phonon_meV": 91}, "masses_of_one_band_and_valley_in_HSE06": {"electron": {"density_of_states": 0.27, "harmonic_mean": 0.27}, "hole": {"density_of_states": 1.3, "harmonic_mean": 1.3}}}, "notes_on_the_results": {"notes_with_values_in_HSE06_unless_they_name_another_method": ["As_Ge(0) is never the lowest charge (a negative U), by at least 0.20 eV: +1 and -1 are equal at 3.61 eV from the valence band's edge.", "In r²SCAN the level lies outside the gap, so one of the two charges would give up its carrier to a band."]}, "run_times": ["HSE06 relaxation and search for lower electronic states in our DFT code, 3 runs (144 atoms): 21 to 24 s each on one H100.", "HSE06 in our DFT code: both charges' relaxations, the points of both curves, and the searches for lower electronic states (144 atoms): 136 s on one H100.", "HSE06 relaxation of the perfect supercell, and band edges in the primitive cell, in our DFT code (144 atoms): 15 s on one H100.", "HSE06 electron–phonon couplings with the band edges in our DFT code (144 atoms): 106 s on one H100.", "DD-r²SCAN in our DFT code: both charges' relaxations, the points of both curves, and the searches for lower electronic states (144 atoms): 168 s on one H100.", "DD-r²SCAN relaxation of the perfect supercell, and band edges in the primitive cell, in our DFT code (144 atoms): 16 s on one H100.", "HISS in our DFT code: both charges' relaxations, the points of both curves, and the searches for lower electronic states (144 atoms): 175 s on one H100.", "HISS relaxation of the perfect supercell, and band edges in the primitive cell, in our DFT code (144 atoms): 26 s on one H100.", "r²SCAN in our DFT code: both charges' relaxations, the points of both curves, and the searches for lower electronic states (144 atoms): 478 s on 32 vCPUs (Intel Xeon 6975P-C).", "r²SCAN relaxation of the perfect supercell, and band edges in the primitive cell, in our DFT code (144 atoms): 33 s on 32 vCPUs (Intel Xeon)."]}